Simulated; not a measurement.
{"material": "amorphous Zn₇₃Al₂₇ oxide", "family": "amorphous oxide semiconductors", "design": {"base": "Zn", "second": "Al", "second_percent": 27, "third": null, "third_percent": 0, "fourth": null, "fourth_percent": 0}, "nominal_atomic_percent": {"Al": 12.65, "O": 53.16, "Zn": 34.19}, "method": "One cell of this glass, which learned potentials quenched from the melt and DFT then relaxed. One cell's values scatter about the glass's. Springs kept the hot anions from pairing. So fast a quench leaves more disorder than a real glass has, and the composition may really crystallise or unmix. VASP then calculated the cells in r²SCAN+rVV10 at one k-point, without spin. A cell counts as relaxed if no force is over 0.15 eV/Å. A learned potential proposes how the ions follow a strain or a field, and directions in which it slides are pinned. That can leave one cell's modulus a fifth too high. The moduli are Voigt's averages, an upper bound. Neighbours are counted within 1.32 times the cation's usual distance to its three nearest anions, and their means are over the cations. The mean bond length averages each kind of bond's median. The formation energy is from the elements' crystals and molecules, whose runs had their own cutoff and k-meshes, with no correction. The electrons' responses are plain r²SCAN's. ε∞ is from our DFT code, by perturbation theory on a 3×3×3 mesh, with the cells as VASP had relaxed them. The ions' part of κ is VASP's, with Born charges from a finite field at one k-point. The spectrum is VASP's, of independent electrons on a 3×3×3 mesh, with the empty bands raised by HSE06's shift. Tauc's line is fitted where α is 30,000 to 200,000 per cm, and no gap is given where it ends well below the cells' lowest transitions. The index is at 633 nm, from our DFT code's ε∞, with that spectrum's dispersion.", "check_against_measurements": {"summary": "Against measurements on dense films and bulk glasses of oxides and oxynitrides, this method's mean error, and its root-mean-square error in a change, were: density 1% low and 5% (45 cases); Young's modulus 18% low and 21% (29 cases); index 1% high and 3% (34 cases); dielectric constant κ 3% low and 37% (76 cases); Tauc gap 13% low and 23% (31 cases, and 1 with no value). Over amorphous materials of all sorts, they were 1% high and 2% for 50 bond lengths, and 1% high and 13% for 53 coordination numbers. No formation energy or thermal conductivity was compared. Those cases had ε∞ from VASP's finite field at one k-point, so the index and κ with our DFT code's ε∞ haven't been compared with measurements.", "properties": {"density": {"bar": "met", "least_change_taken_as_resolved": "12%"}, "Young's modulus": {"bar": "missed, with an error in a change of 21% (23% among films), against a bar of 11% and 64% for predicting no change", "least_change_taken_as_resolved": "26%"}, "refractive index": {"bar": "missed, with an error in a change of 4.1% among films, against a bar of 3.5% and 19% for predicting no change", "least_change_taken_as_resolved": "7%"}, "dielectric constant κ": {"bar": "missed, with an error in a change of 37% (45% among films), against a bar of 15% and 90% for predicting no change", "least_change_taken_as_resolved": "57%"}, "mean bond length": {"bar": "missed, with an error in a change of 2.7% among films, against a bar of 2% and 22% for predicting no change", "least_change_taken_as_resolved": "4%"}, "mean coordination number": {"bar": "missed, with an error in a change of 13% (15% among films), against a bar of 10% and 69% for predicting no change", "least_change_taken_as_resolved": "17%"}}}, "atoms_in_the_cell": {"Al": 12, "O": 52, "Zn": 34}, "density_g_per_cm3": 4.751, "youngs_modulus_gpa": 91.252, "mean_coordination": 4.109, "mean_bond_length_angstrom": 1.925, "formation_energy_ev_per_atom": -2.04, "static_dielectric_constant": 11.092, "refractive_index": 1.933, "bulk_modulus_gpa": 98.631, "shear_modulus_gpa": 33.903, "electronic_dielectric_constant": 3.599, "hse06_gap_between_levels_at_gamma_ev": 3.036, "failures": [], "structure_from_the_learned_potential": {"cubic_cell_side_angstrom": 10.586, "positions_angstrom": {"Al": [[3.652, 10.039, 6.547], [3.845, 9.611, 0.356], [1.792, 1.549, 5.456], [2.725, 7.749, 8.249], [8.953, 6.801, 10.442], [2.849, 7.629, 5.262], [5.732, 8.102, 6.773], [0.665, 9.88, 3.518], [8.292, 3.163, 1.944], [1.152, 0.435, 0.695], [0.063, 6.208, 7.92], [6.369, 5.736, 1.668]], "O": [[7.395, 6.591, 0.553], [7.167, 9.374, 2.984], [0.354, 1.41, 6.446], [9.647, 10.274, 4.035], [3.452, 6.162, 4.404], [3.307, 1.149, 6.244], [7.231, 0.494, 9.237], [5.628, 9.688, 0.463], [0.277, 10.546, 9.806], [3.367, 6.008, 8.706], [8.797, 8.439, 9.704], [1.269, 8.277, 4.065], [6.57, 7.833, 8.352], [8.032, 1.487, 1.395], [8.642, 3.067, 3.679], [5.148, 0.953, 3.623], [3.632, 4.065, 6.902], [5.079, 2.244, 0.597], [6.955, 8.735, 5.616], [8.466, 3.961, 6.552], [2.871, 0.479, 0.349], [6.338, 4.579, 8.834], [6.082, 6.744, 3.065], [0.647, 1.911, 1.45], [2.211, 6.261, 1.47], [3.317, 3.36, 2.33], [1.003, 7.425, 8.79], [6.142, 6.256, 6.244], [6.73, 4.027, 1.84], [8.917, 6.375, 4.318], [9.46, 4.184, 1.109], [3.664, 8.995, 2.058], [9.344, 10.141, 7.458], [5.019, 5.643, 0.512], [10.258, 7.185, 0.935], [1.915, 3.455, 10.047], [7.384, 1.135, 5.776], [5.248, 9.893, 7.212], [0.737, 4.622, 7.416], [2.094, 3.146, 4.864], [3.644, 9.216, 4.956], [5.592, 3.666, 4.576], [1.755, 0.593, 3.959], [3.359, 8.353, 9.86], [3.966, 7.635, 6.829], [2.289, 9.432, 7.489], [9.463, 2.659, 9.005], [9.367, 5.697, 9.127], [1.548, 6.755, 6.179], [0.818, 9.651, 1.768], [0.809, 4.771, 3.264], [9.485, 7.01, 6.806]], "Zn": [[6.684, 0.519, 7.435], [5.151, 2.717, 2.741], [0.318, 5.51, 1.522], [9.63, 4.645, 3.882], [0.068, 3.153, 10.519], [10.549, 7.178, 5.078], [9.138, 0.75, 9.175], [3.137, 2.482, 0.533], [4.893, 5.354, 7.495], [1.896, 7.984, 2.142], [0.204, 8.571, 10.193], [4.177, 2.779, 5.553], [6.434, 0.95, 0.411], [7.364, 3.014, 5.179], [5.575, 8.602, 2.259], [5.317, 5.627, 4.565], [8.222, 4.16, 8.61], [2.443, 4.249, 8.459], [7.632, 7.783, 4.028], [8.044, 5.826, 6.145], [2.096, 4.881, 5.795], [8.456, 0.168, 2.634], [6.961, 9.15, 9.773], [6.146, 6.426, 9.573], [9.239, 0.464, 5.748], [6.368, 10.388, 4.613], [3.593, 10.461, 3.463], [8.543, 8.41, 7.707], [3.315, 6.413, 10.565], [10.2, 3.076, 7.187], [1.458, 2.841, 2.952], [2.857, 5.133, 2.899], [0.677, 10.301, 7.797], [5.644, 3.819, 10.428]]}}, "structure_relaxed_by_dft": {"cubic_cell_side_angstrom": 10.57, "positions_angstrom": {"Al": [[3.648, 10.022, 6.541], [3.837, 9.587, 0.352], [1.788, 1.538, 5.455], [2.718, 7.733, 8.224], [8.94, 6.795, 10.425], [2.844, 7.628, 5.252], [5.72, 8.091, 6.773], [0.657, 9.85, 3.516], [8.297, 3.147, 1.936], [1.147, 0.441, 0.701], [0.073, 6.2, 7.897], [6.365, 5.721, 1.668]], "O": [[7.384, 6.576, 0.552], [7.145, 9.374, 2.977], [0.353, 1.395, 6.448], [9.619, 10.221, 4.039], [3.447, 6.163, 4.395], [3.303, 1.148, 6.241], [7.205, 0.499, 9.236], [5.618, 9.653, 0.47], [0.28, 10.545, 9.793], [3.377, 5.99, 8.67], [8.787, 8.429, 9.69], [1.284, 8.262, 4.06], [6.556, 7.819, 8.348], [8.033, 1.479, 1.374], [8.646, 3.022, 3.667], [5.125, 0.984, 3.643], [3.636, 4.042, 6.861], [5.064, 2.24, 0.599], [6.948, 8.723, 5.62], [8.464, 3.961, 6.519], [2.864, 0.472, 0.35], [6.327, 4.57, 8.812], [6.077, 6.736, 3.061], [0.651, 1.921, 1.457], [2.189, 6.238, 1.456], [3.315, 3.36, 2.335], [1.011, 7.399, 8.79], [6.135, 6.254, 6.243], [6.735, 4.012, 1.841], [8.899, 6.363, 4.301], [9.456, 4.183, 1.109], [3.651, 8.98, 2.054], [9.308, 10.133, 7.462], [5.007, 5.627, 0.521], [10.232, 7.192, 0.949], [1.918, 3.445, 10.013], [7.365, 1.14, 5.764], [5.24, 9.874, 7.213], [0.739, 4.614, 7.389], [2.074, 3.131, 4.857], [3.656, 9.209, 4.943], [5.592, 3.676, 4.555], [1.742, 0.58, 3.963], [3.352, 8.333, 9.838], [3.959, 7.633, 6.813], [2.268, 9.41, 7.458], [9.441, 2.656, 8.983], [9.357, 5.696, 9.105], [1.549, 6.753, 6.18], [0.813, 9.64, 1.766], [0.803, 4.792, 3.304], [9.476, 7.006, 6.788]], "Zn": [[6.682, 0.511, 7.425], [5.166, 2.733, 2.721], [0.298, 5.519, 1.561], [9.605, 4.612, 3.923], [0.072, 3.161, 10.487], [10.539, 7.161, 5.062], [9.11, 0.75, 9.18], [3.123, 2.476, 0.541], [4.892, 5.327, 7.471], [1.897, 7.966, 2.124], [0.212, 8.566, 10.174], [4.181, 2.752, 5.507], [6.409, 0.936, 0.425], [7.345, 3.01, 5.16], [5.563, 8.563, 2.256], [5.308, 5.632, 4.566], [8.211, 4.158, 8.588], [2.448, 4.223, 8.417], [7.635, 7.791, 4.022], [8.03, 5.831, 6.138], [2.096, 4.879, 5.763], [8.453, 0.171, 2.63], [6.959, 9.135, 9.768], [6.127, 6.416, 9.56], [9.213, 0.446, 5.743], [6.349, 10.377, 4.61], [3.583, 10.457, 3.446], [8.519, 8.396, 7.686], [3.29, 6.376, 10.531], [10.189, 3.069, 7.169], [1.449, 2.847, 2.959], [2.859, 5.134, 2.89], [0.673, 10.317, 7.793], [5.628, 3.811, 10.404]]}}, "run_times": ["melt and quench on the learned potential PET-MAD-S 1.6, 2 runs (96 atoms): 3,038 to 3,319 s each on 16 vCPUs (AMD EPYC).", "r²SCAN response to a field in our DFT code, 4 runs (96 to 105 atoms): 25 to 26 s each on one H100."]}